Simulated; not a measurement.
{"formula": "TiO2", "space_group": "P4_2/mnm", "property": "point defect", "of": {"defect": "interstitial Li"}, "method": {"name": "r²SCAN supercell at one k-point, searched from several starting structures in PBEsol, corrected for its size, and set against HSE06's band edges, with the energies of the states that are stable or nearly so from a larger supercell of 192 atoms", "program": "VASP 6.6.1, with our DFT code for the band edges and the permittivity, and pydefect 0.10.1 for the correction", "known_error": "This sort of defect wasn't checked systematically, but donors' levels deeper than 0.1 eV were 0.4 eV from measured ones on average, and anion vacancies' 0.6 eV; formation energies were 0.5 eV off for Schottky and Frenkel pairs, nearly all in halides, and a like calculation of neutral oxygen vacancies was 0.8 eV off; those tests had no larger supercell."}, "notes": ["Only the nearest neighbours are listed, so longer bonds may be left out. In such a compound of Ti, HSE06's gap may be too wide as well as too narrow, and the levels' depths err with it. The edges' error also passes into the formation energies of charged states, and of those with a shallow or localised carrier.", "The remaining notes are on the crystal's structure and ground state.", "A real form can lie above another if it is made at high pressure or temperature. DFT can also misrank two forms, as r²SCAN puts rutile above anatase, and hcp Co above bcc.", "The gap in r²SCAN is typically 20 to 30% too narrow, by our tests."], "caution": "Some of these results are doubtful; see the notes after them.", "structure": {"cell": {"a": 4.597, "c": 2.954}, "sites": [["Ti", "2a", 0, 0, 0], ["O", "4f", 0.3046, 0.3046, 0]], "relaxed_in": "r²SCAN", "starting_structure": "a measured one from the Crystallography Open Database"}, "values": {"host_band_gap_eV": 3.38, "stable_charges": [1, 0], "further_charges_may_be_stable": true, "transition_levels": [{"charges": "+1/0", "above_valence_band_eV": 3.28, "below_conduction_band_eV": 0.1, "kind": "electron localised at the defect"}], "formation_energy_with_fermi_level_at_valence_band_top_eV": {"+1": -2.37, "0": 0.91}, "formation_energy_with_fermi_level_in_mid_gap_eV": -0.68, "growth_for_these_energies": {"favours_the_defect": "most", "chemical_potentials_from_elements_at_0_K_eV": {"Li": -1.84}, "in_equilibrium_with": ["solid LiTi₂O₄ from the Materials Project"]}, "unpaired_electrons": {"+1": 0, "0": 1}}, "ground_state": {"method": "r²SCAN", "program": "our DFT code", "energy_above_hull_meV_per_atom": 14, "magnetic_order": "none"}, "notes_on_the_results": {"notes": ["Charges from +1 to −1 were calculated, in a supercell of 78 atoms whose images lie 9.7 Å apart. There, at one mean-value k-point, away from Γ, VASP relaxed seven defect structures with PBEsol, and then, with r²SCAN, the best at each charge that the defect held. A relaxation stops, often at its first step in the second functional, once it is predicted to gain under 4 meV more in the first or 8 meV in the second, and that gain is counted. One that runs out of steps may have up to 50 meV left. The size correction (after Kumagai and Oba) uses a static permittivity of over 200.", "Aligned by the mean electrostatic potential, HSE06's valence-band top lies 0.62 eV below r²SCAN's, and its conduction-band bottom 0.57 eV above r²SCAN's, whose gap is 2.19 eV with the supercell's settings. Unless it is said below, a deep level stays put while those edges move, so its depth changes by that edge's shift.", "With r²SCAN, VASP also relaxed the states that are stable or nearly so in a larger supercell, of 192 atoms whose images lie 13.0 Å apart, and corrected them likewise. That changed their energies by +0.01 eV at +1 and −0.01 eV at 0 with the electron trapped. The results include those changes, while the structures and any other state's energy are the first cell's. Counting from the valence-band top, the first cell alone gave (+1/0) at 3.30 eV.", "At the level (+1/0) the electron is localised on a single Ti (one with 6 O neighbours). Its energy is taken from the orbital that it fills, in the distorted cell with that orbital empty, since r²SCAN would spread it out, and moves with the conduction-band bottom from r²SCAN to HSE06. It isn't known whether the defect can turn negative, since no starting structure put a second electron into the first one's distortion.", "At a charge of +1, it has 6 O at 1.80 to 2.13 Å. At a charge of 0 the defect has the localised electron. 57% of its orbital is on one Ti, with 22% in all on two more Ti nearby. The first Ti's 6 bonds to O, of 1.94 to 2.04 Å, change by between −0.01 and +0.08 Å.", "From its element at 0 K, whatever else that would form, it costs 1.84 eV less.", "These further numbers aren't settled. The distortion that traps the electron costs 0.63 eV, so that its light would peak at 2.65 eV.", "O₂ is taken as no richer than at 1000 K and 1 bar, and all else is at 0 K. With the Fermi level less than 2.37 eV above the valence-band top its energy is below zero, so it would form until it had pushed the Fermi level back.", "The remaining notes are on the crystal's structure and ground state.", "The crystal lies 14 meV per atom above another structure of this formula, a measured one (COD 7206075) in space group I4_1/amd."]}, "run_times": {"this_property": ["Our DFT code, r²SCAN single point (6 atoms, 144 k-points): 5 s on 4 vCPUs (AMD EPYC).", "Our DFT code, HSE06 single point with band energies (6 atoms, 200 k-points, bands at 3 k-points): 17 s on 16 vCPUs (AMD EPYC).", "Our DFT code, r²SCAN single point with band energies (6 atoms, 490 k-points, bands at 4 k-points): 9 s on 4 vCPUs (Intel Xeon).", "Our DFT code, r²SCAN DFPT Γ-point phonons, permittivity and Born charges with their ground state (6 atoms, 216 k-points, 216-point k-mesh for the density and further k-points of its own for the field's response): 23 s on 4 vCPUs (AMD EPYC).", "Our DFT code, r²SCAN DFPT Γ-point phonons with their ground state (6 atoms, 882 k-points): 14 s on 16 vCPUs (AMD EPYC).", "pydefect, finite-size charge corrections, 16 runs: 2 to 5 s each on 4 vCPUs (Intel Xeon), summing to 41 s.", "Its runs, timed or not, include those on the perfect crystal, and any on an element, but not those behind its hull of competing phases."]}}